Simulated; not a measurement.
{"formula": "AlSiSe3", "space_group": "P-31m", "property": "band gap", "method": {"name": "HSE06, without phonons or spin–orbit coupling, but for the values that name the coupling", "program": "dft", "known_error": "In our tests on 150 semiconductors to which it gave 1 to 4 eV, HSE06 missed the measured gap by 0.3 eV on average, and was up to about 1 eV too narrow in ionic ones."}, "notes": ["HSE06's band edges were sought on its k-mesh, at points where the ground state's bands lie at or near their edges, and where its own levels pointed to a narrower gap. So a place that symmetry doesn't fix is usually taken from those bands, and is only rough.", "Coordinates of k are in the reciprocal axes of the conventional cell."], "structure": {"cell": {"a": 6.278, "c": 6.681}, "sites": [["Al", "2c", "1/3", "2/3", 0], ["Si", "2e", 0, 0, 0.1672], ["Se", "6k", 0.3541, 0, 0.2447]], "relaxed_in": "r²SCAN+rVV10", "starting_structure": "a calculated one, made by putting other elements into a structure from the Materials Project or the Crystallography Open Database and relaxing it with the learned potential PET-OMat"}, "values": {"band_gap_eV": 2.52, "gap_type": "indirect", "valence_top_at": "near k = (0.31, 0.17, 0.12)", "conduction_bottom_at": "Γ", "least_direct_gap_eV": 2.98, "least_direct_gap_at": "Γ", "band_gap_with_spin_orbit_eV": 2.51}, "ground_state": {"method": "r²SCAN+rVV10", "program": "dft", "energy_above_hull_meV_per_atom": 1, "band_gap_eV": 2.11, "magnetic_order": "none"}, "notes_on_the_results": {"notes": ["The gap with spin–orbit coupling is HSE06's, less the 0.01 eV that the coupling takes from the gap in r²SCAN on this structure."]}, "run_times": {"this_property": ["HSE06 single point with band energies (10 atoms, 4×4×4 k-mesh, bands at 3 k-points): 14 s on 16 vCPUs (AMD EPYC 9R45).", "r²SCAN single point, 2 runs (10 atoms): 6 s (4×4×4 k-mesh) and 8 s (192 k-points) on 4 vCPUs.", "r²SCAN single point with band energies, 3 runs (10 atoms, 4×4×4 k-mesh): from 7 s (bands at 36 k-points) to 23 s (bands at 54 k-points) on 4 vCPUs, summing to 46 s.", "r²SCAN+SOC single point with band energies (10 atoms, 4×4×4 k-mesh, with a search for the band edges over many further k-points): 10 s on 16 vCPUs (AMD EPYC).", "Together these used 10 vCPU-minutes.", "Of these, the runs added for a study of the band edges with spin–orbit coupling (methods run: r²SCAN, r²SCAN+SOC) used 6.7 vCPU-minutes.", "A calculation may also rest on runs that weren't added for it."]}}